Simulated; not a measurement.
{"formula": "CoNiPd", "space_group": "I4mm", "property": "electric field gradients and quadrupole couplings", "method": {"name": "r²SCAN", "program": "our DFT code", "known_error": "In our tests on 74 crystals, none a known magnet or with a U, 83 quadrupole couplings lay typically 10% from the measured ones, but small ones can be far off, and in four salts with nearly degenerate d orbitals Fe's Mössbauer splittings were mostly 1.6 to 3 times too large."}, "notes": ["The gradients are for atoms at rest. Vzz is the tensor's principal value of largest size. A coupling is the size of eQVzz/h, for the isotope's tabulated quadrupole moment Q (Stone, IAEA, INDC(NDS)-0833, 2021).", "The gradient at Pd is what is left of large parts that cancel. In our repeats of gradients over 0.3 × 10²¹ V/m² that passed our other checks, our DFT code's and VASP's sizes differed by over a quarter at 3 of 36 sites of Pd and 12 of 55 of Pt.", "The gradient at Ni is less sure than the known error says. In our repeats of gradients over 0.3 × 10²¹ V/m² that passed our other checks, our DFT code's and VASP's sizes differed by over a quarter at 17 of 48 sites of Ni and 12 of 44 of Ir, against 4% of all others.", "The gradients are those of the magnetic state, whose order, uneven filling of the orbitals or slight distortion can give a site a gradient or an asymmetry that the structure's symmetry forbids. Where it makes a site's atoms differ, the largest is given. An NQR line leaves out the hyperfine field of that order, which would split it.", "The remaining notes are on the crystal's structure and ground state.", "r²SCAN puts the magnetic metals Cr, Fe and Co too low in energy beside many of their compounds, so one that has been made can seem unstable, most of all where that element is among its competing phases.", "r²SCAN can give a metal moments that are too large, or that the real one lacks, and can choose the wrong order."], "caution": "Some of these results are doubtful; see the notes after them.", "values": {"sites": {"Co": {"Vzz_1e21_V_per_m2": -2.72, "asymmetry": 0.0, "Vzz_axis": "along c", "isotope": "59Co", "quadrupole_coupling_size_MHz": 27.6, "highest_NQR_line_MHz": 5.92}, "Ni": {"Vzz_1e21_V_per_m2": -2.04, "asymmetry": 0.0, "isotope": "61Ni", "quadrupole_coupling_size_MHz": 7.98, "highest_NQR_line_MHz": 3.99}, "Pd": {"Vzz_1e21_V_per_m2": 3.53, "asymmetry": 0.0, "isotope": "105Pd", "quadrupole_coupling_size_MHz": 56.3, "highest_NQR_line_MHz": 16.9}}}, "structure": {"cell": {"a": 2.607, "c": 10.763}, "sites": [["Co", "2a", 0, 0, 0], ["Ni", "2a", 0, 0, 0.3507], ["Pd", "2a", 0, 0, 0.6746]], "relaxed_in": "r²SCAN", "starting_structure": "a calculated one from the Alexandria database"}, "ground_state": {"method": "r²SCAN", "program": "our DFT code", "energy_above_hull_meV_per_atom": 65, "magnetic_order": "ferromagnetic"}, "notes_on_the_results": {"notes": ["By Löwdin's projections, Co's d orbitals hold 7.67 electrons, and dxy + dx²−y² − (dxz + dyz)/2 − dz² is −0.07, with z along the axis of Vzz. These counts move charge from anions to cations, so they compare only between sites with like neighbours, and to about 0.03 electron. A positive imbalance makes Vzz more positive, but uneven p orbitals, which aren't counted, often outweigh it.", "At Ni and Pd, a coarser mesh of k-points may change the gradient by up to a quarter, or by 0.04 × 10²¹ V/m² where it is small."]}, "run_times": {"this_property": ["Our DFT code, r²SCAN single point with electric field gradients, 2 runs (3 atoms, spin-polarised): 72 s (11,979 k-points) and 2.0 min (30,375 k-points) on 16 vCPUs (Intel Xeon).", "Our DFT code, r²SCAN single point (3 atoms, 6,561 k-points, spin-polarised): 3.3 min on 4 vCPUs (Intel Xeon).", "Together these used 65 vCPU-minutes."]}}